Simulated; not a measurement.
{"fragment": "Br", "formula": "Br", "covered_by": "O*, 16 in the cell, or 11.8 a nm²", "face": "Mo₃Si(110)", "about": "Part of a network of reactions for the thermal atomic layer deposition of Mo3Si on itself. The slab was cut from the crystal at rev-vdW-DF2's lattice (a = 4.891 Å), and is 6.7 Å thick, with its lowest 44% of atoms held and Si outermost. In rev-vdW-DF2 it had the lowest surface energy of 15 endings of 5 low-index faces that aren't polar, each in its smallest cell, at chemical potentials midway between those of the film's equilibria with its two neighbouring solids. In rev-vdW-DF2's tests of this slab with Cl, CO and an adatom, a finer k-mesh than the energies' moved an energy of adsorption by up to 0.008 eV (0.5%), a wider cell (where the site was the same) by 0.005 eV (0.3%), and more held layers by 0.05 eV (3.1%), where the percentages are of those energies' mean size.", "method": "Plane-wave PAW DFT in our DFT code. rev-vdW-DF2 made the structures and vibrations, from starts that learned potentials proposed, and r²SCAN+rVV10, optB88-vdW and RPBE are single points on those structures. optB88-vdW is close kin to rev-vdW-DF2, so their agreement shows little. RPBE has no dispersion, so it binds large fragments too weakly, to the slab and to each other. A star marks what is adsorbed. Energies are electronic, with no zero-point energy unless they say so. PET-MAD ran with D3 dispersion. The slab is Mo48Si24, with its lowest 32 atoms held, in a cell of 1.35 nm² by 22.5 Å, with a dipole correction. Its k-mesh is 2×2 shifted for structures and 3×3 shifted for energies, which are extrapolated from a Gaussian smearing of 0.2 eV. Each energy had a search for lower electronic states. rev-vdW-DF2's also tested for a magnet, and the other methods have spin only where it found one. In a bond or a structure the slab's atoms are marked (s) and the layer's (l), and z is from the slab's highest atom under the layer alone. Atoms count as bonded within 1.22 times the sum of their covalent radii plus 0.1 Å, and hollows of different stacking aren't told apart. Wavenumbers are with the slab held still, so by the reduced mass the stretch of a bond to one of its atoms is too low, by up to about half where that atom is much the lighter. The layer is held still too, so the stretch of a heavy atom's bond to one of its light atoms can be several times too low. The layer's copies are spectators, and whatever the equation names is added to them. Every structure has that same count, which stay whole on the slab but are arranged anew, and its energy is taken against the layer alone, as its own search arranged it, which needn't be the lowest way. What is added can squeeze the spectators into the rest of a small cell, which can cost more than on a wide face at this coverage. Only a metal atom that is added, bare or in a complex, may bond to spectators, and not if one of its ligands is their like. Any other bond to one counts as another species, and so as another step. Whether such a layer would form, or last at a process's temperature, isn't tested here.", "the_layer_alone_in_rev-vdW-DF2": {"copies_by_their_bonds": {"O to 2 Mo and 1 Si": 14, "O to 2 Si": 2}, "it_rebuilds_the_face": "It moves atoms of the slab by up to about 1.1 Å."}, "known_errors": ["Against 9 binding energies of H, O and small molecules on Ru, Rh and Ir, derived from measurements, the mean absolute error was 0.33 eV (29% of the mean size) in rev-vdW-DF2, 0.49 (43%) in r²SCAN+rVV10, 0.33 (29%) in optB88-vdW and 0.29 (25%) in RPBE. In rev-vdW-DF2, all of them were too strong. RPBE's error is mostly that of NH₃ and two alkanes, which it binds too weakly or not at all. In rev-vdW-DF2, 7 differences between them of over 0.2 eV (0.61 on average) were 25% off, and 100% had the right sign. So rev-vdW-DF2 missed our pass mark (0.2 eV and 25%, with differences under 50% off and 85% right in sign). Trends between faces are barely tested. No measured case had a halogen, a precursor or a large ligand, or was on Mo or a compound.", "That check is of clean faces. Among spectators only two values were checked, water's binding among O on Ru and CO's barrier to burning among O on Rh (with 0.44 of a layer, against the measured 0.5), and the mean absolute error was 0.18 eV (20% of the mean size) in rev-vdW-DF2, 0.33 (37%) in r²SCAN+rVV10, 0.18 (21%) in optB88-vdW and 0.27 (30%) in RPBE. These are too few for a pass.", "A lower arrangement may exist. A fragment that is no step's reactant has seldom had such a start.", "Of 161 random states and tops on covered faces, a search twice as long from another seed found one lower by over 0.1 eV for 29 (18%), by 1.12 eV at most, and only a higher one for 25. It found one for 1 of the 2 that had none.", "In 14 random cases with no spin in the narrower cells, VASP's r²SCAN+rVV10 gave the saddles' heights over their two ends within 0.008 eV of this program's on average (1.0% of their mean size), and 0.04 eV at worst."], "search": "The learned potential PET-MAD relaxed 120 starts, and then 64 changes to the lowest. Another learned potential relaxed the lowest again. DFT relaxed 5 of the proposed structures.", "reaction": "Br(g) → Br*", "its_energy_eV": {"covered": {"rev-vdW-DF2": -2.8, "r²SCAN+rVV10": -3.0, "optB88-vdW": -2.84, "RPBE": -2.27, "range": "0.73 eV, 27% of their mean size (0.20 eV without RPBE)", "signs": "agree"}, "clean": {"rev-vdW-DF2": -2.94, "r²SCAN+rVV10": -2.97, "optB88-vdW": -2.93, "RPBE": -2.44}}, "rise_from_the_clean_face_eV": {"rev-vdW-DF2": 0.14, "r²SCAN+rVV10": -0.03, "optB88-vdW": 0.09, "RPBE": 0.17, "range": "0.20 eV, 186% of their mean size (0.17 eV without RPBE)", "signs": "too near zero to tell"}, "in_rev-vdW-DF2": {"bonded": "Br to 1 Si", "bonded_on_the_clean_face": "Br to 1 Mo and 1 Si", "bonds_to_the_slab_Å": {"Br1–Si(s)": [2.25]}, "bader_charge_e": -0.55, "work_function_eV": {"the_layer_alone": 5.89, "with_it": 5.99}, "to_the_nearest_spectators_Å": ["Br1–O(l) 3.32", "Br1–O(l) 3.37", "Br1–O(l) 3.48"], "structure_Å": "Br1 0.00 0.00 1.76; Si(s) 0.01 -0.18 -0.48; O(l) 0.49 2.71 -0.09; O(l) -0.22 -3.04 0.33; O(l) -2.79 -1.47 0.30"}, "notes_on_the_results": {"doubts": ["Br*, with the layer, moves an atom of the slab by about 1.1 Å, so it doesn't simply lie on the face as that was cut."]}, "run_times": ["a search for a fragment's layers with the learned potential PET-MAD (104 atoms): 3,660 s on 16 vCPUs (AMD EPYC).", "anneals by molecular dynamics, and relaxations with a learned potential, and not DFT (88 atoms): 90 s on one shared H100.", "relaxations with a learned potential, and not DFT, 2 runs (88 to 89 atoms): 1 to 2 s each on one shared H100.", "rev-vdW-DF2 relaxation of a slab in our DFT code, 10 runs (88 to 89 atoms): 62 to 268 s each on 16 vCPUs (AMD EPYC, Intel Xeon).", "rev-vdW-DF2 single point on a slab in our DFT code, with a search for lower electronic states, 3 runs (88 to 89 atoms): 33 to 503 s each on 16 vCPUs (AMD EPYC, Intel Xeon).", "a search for a fragment's poses with the learned potential PET-MAD (73 atoms): 46 s on 16 vCPUs (AMD EPYC).", "a search for a fragment's poses among spectators with the learned potential PET-MAD (89 atoms): 423 s on 16 vCPUs (AMD EPYC).", "r²SCAN+rVV10 single point on a slab in our DFT code, with a search for lower electronic states, 2 runs (88 to 89 atoms): 220 to 314 s each on 16 vCPUs (AMD EPYC, Intel Xeon).", "optB88-vdW single point on a slab in our DFT code, with a search for lower electronic states, 2 runs (88 to 89 atoms): 53 to 63 s each on 16 vCPUs (AMD EPYC).", "RPBE single point on a slab in our DFT code, with a search for lower electronic states, 2 runs (88 to 89 atoms): 64 to 101 s each on 16 vCPUs (AMD EPYC, Intel Xeon).", "rev-vdW-DF2 force constants of an adsorbate by finite differences in our DFT code (89 atoms): 100 s on 16 vCPUs (AMD EPYC)."]}